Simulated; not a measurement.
{"formula": "InGeSbO6", "space_group": "P4_2nm", "property": "spontaneous polarisation and its reversal", "method": {"name": "r²SCAN, by the Berry phase along a path from a relaxed non-polar structure, at 0 K", "program": "The DFT code, with our own scripts for that structure, the path, the branch and the barrier", "known_error": "The error of these figures isn't known, since our tests against measurement counted no such run."}, "notes": ["References were sought only in the crystal's primitive cell. An antipolar order that needs a larger cell wasn't tried, and could lie far lower, even below the crystal.", "The search can miss a real ferroelectric, as in our tests it did NaNO₂, which reverses by turning its groups.", "The values leave out spin–orbit coupling.", "The remaining notes are on the crystal's structure and ground state.", "The gap of an oxide of Zn, Cd, In or tetravalent Sn in r²SCAN is often half the real one."], "caution": "Some of these results are doubtful; see the notes after them.", "structure": {"cell": {"a": 4.662, "c": 9.251}, "sites": [["In", "2a", 0, 0, 0], ["Ge", "2a", 0, 0, 0.332], ["Sb", "2a", 0, 0, 0.667], ["O", "4c", 0.1801, 0.1801, 0.4937], ["O", "4c", 0.1976, 0.1976, 0.1817], ["O", "4c", 0.2089, 0.2089, 0.8224]], "relaxed_in": "r²SCAN", "starting_structure": "a calculated one from the Alexandria database"}, "values": {"spontaneous_polarisation_μC_per_cm2": null, "switching_barrier_upper_bound_meV_per_atom": null, "polar_well_depth_upper_bound_meV_per_atom": null, "ideal_switching_field_upper_bound_MV_per_cm": null}, "ground_state": {"method": "r²SCAN", "program": "dft", "energy_above_hull_meV_per_atom": 46, "magnetic_order": "none"}, "notes_on_the_results": {"notes": ["This run failed a check, so its figures are only in these notes, as calculated, and aren't given as values. The route that was found is so long and so high that it says little of the crystal's own polarisation.", "The polarisation came out as 25.8 μC/cm², along +c. The polarisation is the change from the reference, a non-polar structure halfway to the reversed crystal, on the one branch that the Berry phase follows over 11 points of a path from there to the crystal, which are interpolated and not relaxed. It is the charge that this route carries, and one that moves other atoms, or turns whole molecules, can give another size or the opposite sign.", "Relaxed with its symmetry held, the reference has space group P-1, and came out 249 meV per atom above the crystal.", "With its own axes and origin, it has a = 4.962 Å, b = 5.833 Å, c = 8.049 Å, alpha = 86.13°, beta = 88.72° and gamma = 87.85°, with In at 1a (0, 0, 0), In at 1h (0.5, 0.5, 0.5), Ge at 2i (0.1064, 0.3073, 0.245), Sb at 1b (0, 0, 0.5), Sb at 1e (0.5, 0.5, 0), O at 2i (0.0013, 0.9806, 0.2603), O at 2i (0.1475, 0.6768, 0.573), O at 2i (0.1652, 0.6554, 0.9139), O at 2i (0.3206, 0.1825, 0.434), O at 2i (0.3243, 0.2065, 0.0567) and O at 2i (0.3339, 0.5546, 0.23).", "From the reference to the crystal, the crystal's sites move along the polarisation by In −0.76, Ge −0.01, Sb +0.78, O1 −0.17, O2 +0.27 and O3 −0.09 Å, measured from the mean of the O atoms. The largest shift in any direction is 1.86 Å, of Ge.", "Barrier to reversal: at most 1530 meV per atom, at 46% of the way from the crystal to the reference. The points between the two are interpolated and not relaxed, so the hump may be far smaller or absent on a better path, and another route could be easier. Without the hump, the barrier would be the reference's own height.", "Ideal switching field: at most 2594 MV/cm, from the path's steepest slope of the energy against the polarisation, with the whole crystal turning over at once. Real crystals switch at far lower fields, by moving the walls between domains, if they don't break down first.", "The path has a gap at every point that was calculated, and the reference's is 1.70 eV.", "The search found only far references, which take a large shear, or a shift of over 1.2 Å for some atom or 0.56 Å as a root mean square. A real crystal may well not switch by so long a route.", "A path with a barrier of over 300 meV per atom doesn't show that a field could reverse the crystal."]}, "run_times": {"this_property": ["r²SCAN relaxation, 2 runs (18 atoms): 10 s (48 k-points, 2 steps) and 27 s (50 k-points, 15 steps) on 16 vCPUs (Intel Xeon).", "r²SCAN single point (18 atoms, 180 k-points): 24 s on 16 vCPUs (Intel Xeon).", "r²SCAN single point with band energies, 2 runs (18 atoms, 48 k-points): 6 s (bands at 22 k-points) and 10 s (bands at 155 k-points) on 16 vCPUs (AMD EPYC).", "r²SCAN single point with band energies (18 atoms, 48 k-points, bands at 15 k-points): 13 s on 4 vCPUs (AMD EPYC).", "r²SCAN single point with Berry-phase polarisation, 10 runs (18 atoms, 196 k-points): 17 to 36 s each on 16 vCPUs, summing to 4.3 min.", "r²SCAN single point with Berry-phase polarisation (18 atoms, 196 k-points): 16 s on 4 vCPUs (AMD EPYC).", "Together these used 91 vCPU-minutes."]}}